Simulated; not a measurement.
{"formula": "Ba2NiSi3", "space_group": "Fmmm", "property": "relaxed structure and formation energy", "method": {"name": "r²SCAN", "program": "dft", "known_error": "On alloys and other crystals with few anions or none in our tests, it missed measured formation enthalpies by 0.05 eV per atom and volumes by 1.5% on average. Its competing phases and elements may have used any of our builds. Put on one zero, their energies agreed within 0.13 meV per atom in nine of ten, but about one magnetic run in fifty ended in another state."}, "notes": ["A learned potential took the relaxation's first steps, and DFT finished it. No distortion of lower symmetry was looked for, except any that an order of spins or orbitals brings, so the crystal may be unstable against one.", "The hull is built from a list of measured and predicted phases of these elements, in the same method. Most of those were relaxed by a learned potential and then loosely by DFT, which in a few left the potential's cell as it was.", "In our tests the cohesive energies of 22 transition metals missed by 0.4 eV per atom on average, and a compound carries its elements' errors in proportion.", "The states at the Fermi level are averaged over about 0.1 eV.", "A label such as Ba1 counts that element's sites, in the structure's order.", "The formation energy is relative to bcc Ba, ferromagnetic fcc Ni and diamond Si."], "values": {"formation_energy_eV_per_atom": -0.485, "energy_above_hull_meV_per_atom": 71, "cohesive_energy_eV_per_atom": 4.27, "band_gap_eV": 0.0, "states_at_fermi_level_per_eV_per_atom": 0.7, "unenhanced_sommerfeld_coefficient_mJ_per_K2_per_mol_of_atoms": 1.65, "density_g_per_cm3": 4.68, "volume_Å3_per_atom": 24.68, "magnetic_order": "none", "dimensions_of_bonding": 3, "is_polar": false, "nearest_neighbours_Å": {"Ni–Si": 2.31, "Ba–Si": 3.44}, "neighbours": {"Ba1": "8 Si (4 at 3.44 and 4 at 3.45 Å), 4 Ni at 3.46 Å and 6 Ba at 4.12 Å", "Ba2": "10 Si (4 at 3.45 and 6 at 3.50 Å), 2 Ni at 3.48 Å and 6 Ba at 4.12 Å", "Ni": "3 Si at 2.31 Å and 6 Ba (4 at 3.46 and 2 at 3.48 Å)", "Si1": "1 Ni at 2.31 Å, 2 Si at 2.45 Å and 6 Ba (4 at 3.44 and 2 at 3.50 Å)", "Si2": "1 Ni at 2.31 Å, 2 Si at 2.44 and 2.45 Å and 6 Ba (4 at 3.45 and 2 at 3.50 Å)"}, "lowest_mixture_of_other_formulas": [{"formula": "BaNiSi2", "space_group": "Pmmn", "share_of_atoms": 0.667, "formation_energy_eV_per_atom": -0.57, "structure_is_from": "Alexandria"}, {"formula": "BaSi", "space_group": "Cmcm", "share_of_atoms": 0.333, "formation_energy_eV_per_atom": -0.531, "structure_is_from": "the Materials Project"}], "energy_above_that_mixture_meV_per_atom": 71}, "structure": {"cell": {"a": 8.231, "b": 10.093, "c": 14.258}, "sites": [["Ba", "8f", 0.25, 0.25, 0.25], ["Ba", "8h", 0, 0.2487, 0], ["Ni", "8i", 0, 0, 0.333], ["Si", "8i", 0, 0, 0.1712], ["Si", "16n", 0.2424, 0, 0.4144]], "relaxed_in": "r²SCAN", "before_relaxation": {"source": "a calculated one from the Alexandria database", "space_group": "Fmmm", "cell": {"a": 8.285, "b": 10.088, "c": 14.348}, "sites": [["Ba", "8f", 0.25, 0.25, 0.25], ["Ba", "8h", 0, 0.2483, 0], ["Ni", "8i", 0, 0, 0.3329], ["Si", "8i", 0, 0, 0.1706], ["Si", "16n", 0.243, 0, 0.4149]]}}, "notes_on_the_results": {"notes": ["Another structure of this formula, a measured one (COD 4116209) in space group P-62m, lies 69 meV per atom below the crystal. That structure has a formation energy of −0.554 eV per atom and 24.4 Å³ per atom, and is listed with 18 atoms in its primitive cell. On its own mesh of k-points, that structure's gap is zero in r²SCAN.", "No lower state came from starting with parallel or opposed spins."]}, "run_times": {"relaxation_and_ground_state": ["The learned potential PET-OMat, first guess at the structure, which DFT may not use (12 atoms): 7 s on 4 vCPUs (AMD EPYC).", "r²SCAN single point, 8 runs (12 atoms): from 10 s (128 k-points, light settings) to 36 s (128 k-points, spin-polarised, light settings) on 4 vCPUs (Intel Xeon), summing to 2.9 min.", "r²SCAN single point, 4 runs (24 atoms, spin-polarised, light settings): from 19 s (64 k-points) to 28 s (72 k-points) on 16 vCPUs (Intel Xeon), summing to 92 s.", "r²SCAN relaxation (12 atoms, 144 k-points, 5 steps): 14 s on 16 vCPUs (Intel Xeon).", "r²SCAN single point with band energies (12 atoms, 189 k-points, bands at 137 k-points): 15 s on 16 vCPUs (Intel Xeon).", "Together these used 44 vCPU-minutes."]}}